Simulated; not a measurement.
{"property": "XPS core-level shifts at a defect", "host": "wurtzite GaN", "formula": "GaN", "space_group": "P6_3mc", "defect": "Ca on a site of Ga next to an interstitial Ga", "symbol": "Ca_Ga–Ga_i(+2)", "charge": 2, "series": ["Core-level shifts of Ca in wurtzite GaN", "Core-level shifts of the host's atoms around a guest on a site of Ga next to an interstitial Ga in wurtzite GaN"], "method": "Every value is calculated by DFT, and not measured, in the plane-wave PAW program VASP 6.6.1. The cell has 156 sites, on a lattice from r²SCAN in our DFT code, with one mean-value k-point, a cutoff of 410 eV, a finer grid for the density than usual and the PAW files Ca_sv, Ga_d_GW and N. The start is the lowest state of this charge in an earlier search of many sites, shapes and spins, in r²SCAN and HSE06. Its relaxation is in the meta-GGA r²SCAN, as a closed shell. That state's bonds, charges and core levels are used to choose at most three atoms, within 5.5 Å of the defect. On that structure, r²SCAN, the screened hybrid HSE06 and the GGA PBEsol give each one's binding energy as the difference of two total energies (ΔSCF), without and with a whole core hole. Its electron leaves the cell, the valence electrons relax, and the atoms and the other core electrons are held. The hole has no spin, and there is no spin–orbit coupling. Such an energy holds a constant of the PAW file, so only its shift is given, from a reference in the same supercell. Our own code aligns each cell with the perfect one by its far atoms' core levels, and takes out the potential of a charged defect's images, as Kumagai and Oba's point charges (Phys. Rev. B 89, 195205) in the crystal's calculated static permittivity. Bader charges are from critic2, with the smooth valence density summed in the whole density's basins, so they can differ from all-electron ones. The warm-ups start from neutral atoms' density, which in a charged cell draws a harmless warning from VASP's mixer (BRMIX).", "definitions": "A positive shift is to a higher binding energy. It's that between two peaks of one sample, with one Fermi level, in the limit of few defects. A defect that moves the Fermi level also moves all the peaks together, which isn't counted. A charged defect's own potential is counted, with no screening by free carriers or by a nearby defect of the other sign. The initial-state part is from the Kohn–Sham core level in the ground state, and the screening part is the rest, which is negative where the electrons screen the hole better than at the reference. The final state is the one that an SCF with a closed shell reached, and there are no satellites, widths or intensities. Few atoms lie beside a dilute defect, so a shift doesn't show that its peak could be seen. A small v is a vacancy.", "lab_check": "This method missed its lab check, whose mark was a mean miss of 25%. On 36 shifts of a host's atom with one or two known bonds changed, r²SCAN's mean miss was 0.63 eV, or 56% of the measured shifts' mean size (59% in HSE06 and 52% in PBEsol). Of the 34 that were measured at 0.3 eV or more, it gave 33 the right sign and 1 almost no shift, but it gave the smaller shift of Si–H in silicon the wrong sign. All are lines of O, C, Si, Ge or As, so no metal's line was checked, and none was measured at a lone defect in a bulk crystal. They are of the same bond at a surface, at an interface or in a film, where its strain, screening and charge differ. Our shift was too large in 13 of the 14 where our defect was charged (mostly O–H), and too small in 15 of the 22 where it was neutral. On 6 shifts between two forms of a guest, mostly in heavily doped or implanted samples, r²SCAN's mean miss was 2.55 eV (89%), with every sign right. Most of that miss is from two shifts in SiO₂ between forms of opposite charge, which it made about 2.5 times too large.", "known_error": "In our tests in r²SCAN, a cell about twice as large moved 35 shifts at 16 charged defects by a mean 0.02 eV (1.5% of their mean size) and at most 0.08, and 12 shifts at 6 neutral ones by a mean 0.04 eV (6%) and at most 0.15, at a deep defect in silicon. A cutoff of 600 eV with harder PAW files for the light elements moved 20 shifts by a mean 0.01 eV (0.7%). Like atoms' core levels in the perfect cells differ by up to 0.04 eV, and mostly by under 0.01, so a shift of under 0.1 eV means little. Searching 61 defects again, with three times the random moves, found a lower state at 7 of their 183 stable charges (4%).", "lines": [{"line": "Ca 2p", "atom": "Ca2", "which": "the defect's own Ca", "neighbours_in_r²SCAN": "6 N at 2.09 to 2.65 Å and 5 Ga at 2.48 to 2.63 Å", "Bader_charge_in_r²SCAN_e": 1.29, "against": "the line of Ca_Ga(-1) in the same crystal", "shift_eV": {"r²SCAN": 1.29, "HSE06": 1.33, "PBEsol": 1.2}, "agreement_between_methods": "The three methods agree on the sign. They span 0.13 eV, or 10% of their mean size.", "parts_in_r²SCAN_eV": {"initial_state": 1.65, "screening": -0.36}, "alignment_and_images_included_in_r²SCAN_eV": 1.06, "reference_sites_in_r²SCAN": [{"neighbours": "4 N at 2.22 to 2.24 Å", "Bader_charge_e": 1.43}]}, {"line": "Ga 2p", "atom": "Ga1", "which": "part of the defect itself, on no site of Ga's own or sharing one", "neighbours_in_r²SCAN": "4 N at 1.85 to 2.10 Å, 1 Ca at 2.51 Å and 3 Ga at 2.57 to 2.67 Å", "Bader_charge_in_r²SCAN_e": 1.54, "against": "the line of Ga in the perfect crystal", "shift_eV": {"r²SCAN": 1.71, "HSE06": 1.77, "PBEsol": 1.64}, "agreement_between_methods": "The three methods agree on the sign. They span 0.13 eV, or 8% of their mean size.", "parts_in_r²SCAN_eV": {"initial_state": 1.88, "screening": -0.17}, "alignment_and_images_included_in_r²SCAN_eV": 0.74, "reference_sites_in_r²SCAN": [{"neighbours": "4 N at 1.95 Å", "Bader_charge_e": 1.61}]}, {"line": "N 1s", "atom": "N6", "which": "the N whose bonds the defect changes most, or one of several such, which is on or near a site of its own, 2.1 Å from the nearest part of the defect", "neighbours_in_r²SCAN": "3 Ga at 1.87 to 1.96 Å and 1 Ca at 2.09 Å", "Bader_charge_in_r²SCAN_e": -1.64, "against": "the line of N in the perfect crystal", "shift_eV": {"r²SCAN": -0.2, "HSE06": -0.21, "PBEsol": -0.18}, "agreement_between_methods": "The three methods agree on the sign. They span 0.03 eV, or 15% of their mean size.", "parts_in_r²SCAN_eV": {"initial_state": -0.19, "screening": -0.01}, "alignment_and_images_included_in_r²SCAN_eV": 0.73, "reference_sites_in_r²SCAN": [{"neighbours": "4 Ga at 1.95 Å", "Bader_charge_e": -1.61}]}], "structure_in_r²SCAN": {"shape": "One Ga lies between the sites, with 4 N at 1.85 to 2.10 Å, 1 Ca at 2.51 Å and 3 Ga at 2.57 to 2.67 Å. One Ca lies between the sites, with 6 N at 2.09 to 2.65 Å and 5 Ga at 2.48 to 2.63 Å. A 4-fold site of Ga is empty, 1.02 Å from the Ga and 1.74 Å from the Ca. Those two atoms are 2.51 Å apart.", "largest_force_eV_per_Å": 0.02, "triplet_above_the_closed_shell_at_this_structure_and_k_point_eV": 3.08, "nearest_and_most_shifted_atoms": {"columns": "atom, x, y and z (Å from the defect's middle), Bader charge (e), and initial-state shift (eV; Ca 2p, Ga 2p and N 1s) from its own site in the perfect crystal, or for one of the defect's own atoms from its reference", "rows": ["Ga1 -0.516 0.296 -0.972 +1.54 +1.88", "Ca2 0.905 -0.521 0.933 +1.29 +1.65", "N3 -2.104 1.211 -0.728 -1.59 +0.90", "N4 -0.363 -1.651 -0.694 -1.63 +1.14", "N5 1.250 1.136 -0.693 -1.63 +1.14", "N6 -0.411 0.240 2.366 -1.64 -0.19", "N7 -0.406 0.237 -3.071 -1.67 +1.37", "N8 1.168 -2.534 1.962 -1.62 +1.03", "N9 2.782 0.249 1.966 -1.62 +1.04", "Ga10 3.016 0.291 -0.086 +1.56 +1.50", "Ga11 1.248 -2.758 -0.085 +1.56 +1.49", "Ga12 -2.157 1.243 -2.715 +1.60 +1.02", "Ga13 -0.504 -1.660 2.831 +1.56 +0.88", "Ga14 1.190 1.263 2.840 +1.56 +0.88", "N15 2.778 -1.607 -0.595 -1.62 +1.08", "Ga16 -0.388 -1.750 -2.678 +1.61 +1.02"]}, "references": {"Ca_Ga(-1)": "One Ca lies on a 4-fold site of Ga, with 4 N at 2.22 to 2.24 Å."}, "primitive_cell_Å": ["3.1839 0.0000 0.0000", "-1.5920 2.7574 0.0000", "0.0000 0.0000 5.1846"], "supercell_matrix": [[3, -1, 1], [-2, -3, 2], [1, -2, -2]], "nearest_image_Å": 12.6}, "run_times": ["r²SCAN relaxation in VASP, with core levels and a triplet's single point, 2 runs (156 to 157 atoms): 1,122 to 1,128 s each on 16 vCPUs (AMD EPYC).", "r²SCAN relaxation of the perfect cell in VASP, with core levels (156 atoms): 701 s on 16 vCPUs (AMD EPYC).", "r²SCAN single point in VASP, and its Bader charges in critic2, 3 runs (156 to 157 atoms): 464 to 677 s each on 16 vCPUs (AMD EPYC).", "r²SCAN single points without a core hole and with each, in VASP, from a semilocal warm-up, 4 runs (156 to 157 atoms): 970 to 1,853 s each on 16 vCPUs (AMD EPYC, Intel Xeon).", "HSE06 single point without a core hole, in VASP, from a semilocal warm-up, 3 runs (156 to 157 atoms): 2,534 to 3,363 s each on 16 vCPUs (AMD EPYC, Intel Xeon).", "HSE06 single point with a core hole, in VASP, from a semilocal warm-up, 6 runs (156 to 157 atoms): 1,786 to 2,569 s each on 16 vCPUs (AMD EPYC, Intel Xeon).", "PBEsol single points without a core hole and with each, in VASP, from a semilocal warm-up, 4 runs (156 to 157 atoms): 424 to 2,603 s each on 16 vCPUs (AMD EPYC, Intel Xeon).", "PBEsol single point without a core hole, in VASP, from a semilocal warm-up (156 atoms): 181 s on 16 vCPUs (Intel Xeon)."]}